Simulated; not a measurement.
{"formula": "Ni2SiO4", "space_group": "Fd-3m", "property": "the elastic constants, and the bulk, shear and Young's moduli, in a hybrid", "method": {"name": "small strains in a hybrid, starting from the crystal as relaxed in r²SCAN0", "program": "dft", "run_in": "r²SCAN0", "as_run": ["The DFT code strained the relaxed crystal in r²SCAN0. Its stresses aren't corrected for its coarse k-mesh, since r²SCAN may not hold this insulator's state."], "in_general": "The crystal is strained slightly along each independent direction, in the hybrid that relaxed it and its own magnetic order. Each cell's atoms are relaxed on a coarse k-mesh, and r²SCAN's change of stress on a fine one corrects for that, except in a magnetic or correlated insulator, or where a strain nearly closes r²SCAN's gap. The moduli are Hill's means at 0 K. The DFT code relaxes the crystal and each strained cell's atoms, and gives the stresses. Our own scripts combine them and fit the constants."}, "caution": "Some of these results are doubtful; see the notes after them.", "structure": {"origin_choice": 2, "cell": {"a": 8.006}, "sites": [["Ni", "16c", 0, 0, 0], ["Si", "8b", 0.375, 0.375, 0.375], ["O", "32e", 0.2563, 0.2563, 0.2563]], "relaxed_in": "r²SCAN0", "starting_structure": "a measured one from the Crystallography Open Database"}, "values": {"bulk_modulus_in_GPa": 239, "shear_modulus_in_GPa": 120, "Young's_modulus_in_GPa": 307}, "notes_on_the_results": {"notes": ["The DFT code strained the relaxed crystal in r²SCAN0. Its stresses aren't corrected for its coarse k-mesh, since r²SCAN may not hold this insulator's state.", "Elastic constants in GPa (atoms relaxed under strains of about 1%, averaged over magnetic domains): C₁₁ = 400, C₁₂ = 158, C₄₄ = 119.", "A polycrystal, by Hill's mean: bulk modulus 239 GPa, shear modulus 120 GPa, Young's modulus 307 GPa, Poisson's ratio 0.29."]}, "run_times": {"this_calculation": ["r²SCAN0 relaxation in a fixed cell for the elastic constants, 5 runs (28 atoms, 32 k-points, spin-polarised): from 62 s (3 steps) to 3.7 min (6 steps) on 16 vCPUs, summing to 10 min."]}}